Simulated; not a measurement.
{"formula": "Zr3Pt2Ga4", "space_group": "C2/m", "property": "orbital make-up of the electronic states", "method": {"name": "r²SCAN, with Löwdin's projections of the states", "program": "our DFT code", "known_error": "In our tests on 61 crystals, our DFT code and VASP agreed within 0.05 eV on a centre and 1 point on a share nine times in ten, but another choice of orbitals often changes a share by 10 to 60% of itself, and typically moves a centre by 0.1 eV, or by 0.3 for an early metal's d and 0.7 for a metal's p."}, "notes": ["Our DFT code projects the states on free atoms' orbitals, made orthogonal by Löwdin's method, and our own script averages over energy, so counts and shares are approximate.", "A shell's centre is the mean energy of the middle 80% of its filled states, over all its element's atoms, and its marks are the means around their 10% and 90% points. Its count includes its share of the bonds, so a formally empty shell has one too.", "Energies are from the Fermi level, and states are counted down to −12 eV, or −17 for Zr 4d, Ga 4s and Ga 4p. A shell may have gaps between its marks, so its centre is a mean and needn't be a level. Weight in a distant band can pull a mark far out, and the centre too.", "Densities of states are of both spins, and are converged to about 5%, except beside narrow peaks and in dips. Those at the Fermi level are averaged over about 0.1 eV, so beside a steep edge they take in its tail.", "The rest of the states lies in shells that aren't named, such as most elements' outer s, or in no orbital, as between the atoms. Most metals' empty p shells aren't projected on, so their neighbours' counts and shares take in part of that weight.", "These states are calculated without spin–orbit coupling, which would split Pt 5d."], "structure": {"cell": {"a": 9.718, "b": 4.427, "c": 8.351, "beta": 119.6}, "sites": [["Zr", "2a", 0, 0, 0], ["Zr", "4i", 0.3381, 0, 0.3256], ["Pt", "4i", 0.3878, 0, 0.724], ["Ga", "4i", 0.0897, 0, 0.4214], ["Ga", "4i", 0.3057, 0, 0.9719]], "relaxed_in": "r²SCAN", "starting_structure": "a calculated one from the Alexandria database"}, "values": {"filled_shells": {"Zr 4d": {"electrons_per_atom": 3.1, "centre_eV": -2.55, "lower_mark_eV": -6.5, "upper_mark_eV": -0.4}, "Pt 5d": {"electrons_per_atom": 8.8, "centre_eV": -4.21, "lower_mark_eV": -5.6, "upper_mark_eV": -2.5}, "Ga 4s": {"electrons_per_atom": 1.1, "centre_eV": -7.38, "lower_mark_eV": -9.5, "upper_mark_eV": -2.8}, "Ga 4p": {"electrons_per_atom": 2.3, "centre_eV": -3.53, "lower_mark_eV": -7.4, "upper_mark_eV": -1.1}}, "states_at_the_fermi_level_per_eV_per_atom": 0.36, "mean_states_per_eV_per_atom_in_ranges_from_the_fermi_level": {"−1.5 to 0 eV": 0.49, "−0.3 to 0 eV": 0.28, "0 to 0.3 eV": 0.61, "0 to 1.5 eV": 0.55}, "shares_at_the_fermi_level_percent": {"Zr 4d": 65, "Pt 5d": 14, "Ga 4p": 14, "Ga 4s": 2, "the rest": 5}, "states_at_the_fermi_level_per_eV_per_atom_of_its_element": {"Zr 4d": 0.71, "Pt 5d": 0.23, "Ga 4s": 0.015, "Ga 4p": 0.11}}, "ground_state": {"method": "r²SCAN", "program": "our DFT code", "energy_above_hull_meV_per_atom": 67, "magnetic_order": "none"}, "notes_on_the_results": {"notes": ["Within 1.5 eV of the Fermi level the density of states, per eV and atom and averaged over about 0.1 eV, is highest (0.74) at the upper end of that range. Within 1.5 eV of the Fermi level it is lowest (0.27) at −0.15 eV."]}, "run_times": {"this_property": ["Our DFT code, r²SCAN single point with density of states (9 atoms, 9×9×9 k-mesh, 17×17×17 k-mesh for the density of states): 67 s on 16 vCPUs (AMD EPYC)."]}}